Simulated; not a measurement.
{"formula": "TiNiSi", "space_group": "Pnma", "property": "Bader charges", "method": {"name": "r²SCAN, with Bader's analysis of the density", "program": "our DFT code", "known_error": "In our tests on over 100 crystals, our DFT code's and VASP's mean charges of an element differed by 0.01 e in the median, and by about 0.3 e at most, in perchlorates, where our DFT code's match a calculation with all the electrons."}, "notes": ["A Bader charge is not an oxidation state: in a salt it's usually smaller, and in an alloy it also counts how the atoms share the space.", "Our own script averages the atoms' charges, and gives any maximum of the density on a bond between two like atoms of a non-metal or metalloid to those atoms.", "Electrons between the atoms, as in an electride, count as an atom's unless the density has a maximum there."], "caution": "The crystal's structure or ground state is in some doubt; see the notes after the results.", "structure": {"cell": {"a": 6.128, "b": 3.642, "c": 6.966}, "sites": [["Ti", "4c", 0.0218, 0.25, 0.1814], ["Ni", "4c", 0.14, 0.25, 0.5604], ["Si", "4c", 0.2667, 0.25, 0.8787]], "relaxed_in": "r²SCAN", "starting_structure": "a measured one from the Crystallography Open Database"}, "values": {"mean_charges_e": {"Ti": 1.41, "Ni": -0.71, "Si": -0.71}, "mean_basin_volumes_Å3": {"Ti": 9.9, "Ni": 13.3, "Si": 15.6}}, "ground_state": {"method": "r²SCAN", "program": "our DFT code", "energy_above_hull_meV_per_atom": 0, "magnetic_order": "none"}, "notes_on_the_results": {"notes": ["The remaining notes are on the crystal's structure and ground state.", "Learned potentials relaxed some other structures of this formula and put them higher, and DFT didn't calculate them, so one may still be lower."]}, "run_times": {"this_property": ["Our DFT code, r²SCAN single point with Bader charges (12 atoms, 588 k-points): 44 s on 4 vCPUs (AMD EPYC)."]}}